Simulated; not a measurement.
{"formula": "CsLi3Pb4Cl12", "space_group": "Im-3", "property": "Bader charges", "method": {"name": "r²SCAN+rVV10, with Bader's analysis of the density", "program": "our DFT code", "known_error": "In our tests on over 100 crystals, our DFT code's and VASP's mean charges of an element differed by 0.01 e in the median, and by about 0.3 e at most, in perchlorates, where our DFT code's match a calculation with all the electrons."}, "notes": ["A Bader charge is not an oxidation state: in a salt it's usually smaller, and in an alloy it also counts how the atoms share the space.", "Our own script averages the atoms' charges, and gives any maximum of the density on a bond between two like atoms of a non-metal or metalloid to those atoms.", "The values leave out spin–orbit coupling.", "The remaining notes are on the crystal's structure and ground state.", "Without spin–orbit coupling, the gap in r²SCAN+rVV10 of a halide of Tl or Pb is typically about 10% too narrow.", "With spin–orbit coupling a gap in r²SCAN+rVV10 is usually too narrow, so it needn't be nearer the real one than the gap without."], "structure": {"cell": {"a": 10.432}, "sites": [["Cs", "2a", 0, 0, 0], ["Li", "6b", 0, 0.5, 0.5], ["Pb", "8c", 0.25, 0.25, 0.25], ["Cl", "24g", 0, 0.1637, 0.3246]], "relaxed_in": "r²SCAN+rVV10", "starting_structure": "a calculated one from the Alexandria database"}, "values": {"mean_charges_e": {"Cs": 0.88, "Li": 0.92, "Pb": 1.34, "Cl": -0.75}, "mean_basin_volumes_Å3": {"Cs": 38.3, "Li": 4.4, "Pb": 23.8, "Cl": 34.8}}, "ground_state": {"method": "r²SCAN+rVV10", "program": "our DFT code", "energy_above_hull_meV_per_atom": 89, "magnetic_order": "none"}, "run_times": {"this_property": ["Our DFT code, r²SCAN+rVV10 single point with Bader charges (20 atoms, 4×4×4 k-mesh): 42 s on 4 vCPUs (Intel Xeon)."]}}